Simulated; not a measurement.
{"formula": "VCoIrAl", "space_group": "F-43m", "property": "magnetic ground state among collinear orders", "method": {"name": "r²SCAN", "program": "dft", "known_error": "On metals of V to Ni other than oxides and halides in our tests, it told rightly whether a magnet has a net moment or is an antiferromagnet in 82 of 96, made strong magnets' net moments 14% too large on average, and gave moments to 13 of 22 that have no magnetic order. Its competing phases and elements may have used any of our builds. Put on one zero, their energies agreed within 0.13 meV per atom in nine of ten, but about one magnetic run in fifty ended in another state."}, "notes": ["The moments are spins alone, and a site's is that within a sphere whose radius is about 0.4 of its atom's shortest bond.", "The values with spin–orbit coupling rest on a further run, with no atom moved and the spins started along c. All the others leave it out.", "The polarisation is averaged over about 0.1 eV.", "r²SCAN can give a metal moments that are too large, or that the real one lacks, and can choose the wrong order."], "caution": "Some of these results are doubtful; see the notes after them.", "values": {"magnetic_order": "ferromagnetic", "kind_of_order_is_decided_in_this_method": true, "net_moment_μB_per_formula_unit": 2.0, "magnetisation_T": 0.45, "site_moments_μB": {"V": 0.49, "Co": 1.59, "Ir": 0.06, "Al": -0.03}, "spin_polarisation_at_fermi_level_percent": 100, "whole_band_gap_of_the_insulating_spin_eV": 0.52, "with_spin_orbit": {"sizes_of_spin_moments_μB": {"V": 0.49, "Co": 1.6}, "net_spin_moment_μB_per_formula_unit": 2.0}, "without_it_on_the_same_k_points": {"sizes_of_spin_moments_μB": {"V": 0.49, "Co": 1.59}, "net_spin_moment_μB_per_formula_unit": 2.0}, "list_of_orders": [{"order": "parallel spins", "energy_meV_per_magnetic_atom": 0}, {"order": "spins opposed in 1/4 of the Co–Co pairs at 4.18 Å and half at 5.92 Å", "energy_meV_per_magnetic_atom": 42}, {"order": "spins opposed in 2/3 of the Co–Co pairs at 4.18 Å and none at 5.92 Å", "energy_meV_per_magnetic_atom": 61}, {"order": "spins opposed in 2/3 of the Co–Co pairs at 4.18 Å and 1/3 at 5.92 Å", "energy_meV_per_magnetic_atom": 69}]}, "structure": {"cell": {"a": 5.916}, "sites": [["V", "4a", 0, 0, 0], ["Co", "4c", 0.25, 0.25, 0.25], ["Ir", "4d", 0.75, 0.75, 0.75], ["Al", "4b", 0.5, 0.5, 0.5]], "relaxed_in": "r²SCAN", "starting_structure": "a calculated one from the Open Quantum Materials Database"}, "ground_state": {"method": "r²SCAN", "program": "dft", "energy_above_hull_meV_per_atom": 0}, "notes_on_the_results": {"notes": ["By their coarse meshes of k-points, the list's energies can be several meV off.", "This is the lowest state found from seven collinear starts. The list's distances and energies, per Co, are from rougher runs with fewer k-points, on the structure relaxed from parallel spins. With the two compared states relaxed and with the full k-points, the best other state of short period (spins opposed in 2/3 of the pairs at 4.18 Å and none at 5.92 Å) lies 59 meV per Co higher. An order that turns over less often, as with two layers up and two down, or unevenly, as with one spin in four, lies closer to parallel spins, at +42 meV per Co in the rougher runs, but isn't counted as the best other state. The list leaves out further states, from +74 up.", "It is a half-metal, with its gap in the minority spin."]}}